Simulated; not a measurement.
{"formula": "C10H8ClN3O4", "space_group": "P2_1", "property": "spin–orbit splittings at the band edges", "method": {"name": "r²SCAN with spin–orbit coupling", "program": "dft", "known_error": "In our tests on 11 semiconductors with no atom heavier than tellurium, r²SCAN's split-off energies were typically 5% under the measured ones (in Carrier and Wei, arXiv:cond-mat/0403409), while its gaps are usually too narrow, and its spin splittings have had only one test against measurement (Sakano et al., arXiv:1205.3005)."}, "notes": ["The bands, and so the gap, were made self-consistent with spin–orbit coupling, with no atom moved.", "Coordinates of k are in the reciprocal axes of the conventional cell.", "The remaining notes are on the crystal's structure and ground state.", "In a crystal of molecules, the gap in r²SCAN+rVV10 was typically 35 to 45% narrower than by G₀W₀ in our tests."], "values": {"r²SCAN_gap_without_the_coupling_eV": 2.61, "r²SCAN_gap_with_the_coupling_eV": 2.61, "valence_top_at": "zone-boundary point k = (0.5, 0, 0)", "conduction_bottom_at": "near k = (0.5, 0.42, −0.17)", "valence_spin_splitting_meV": 0, "valence_spin_splitting_coefficient_α_eV_Å": "under 0.05", "conduction_spin_splitting_meV": 0}, "structure": {"cell": {"a": 9.001, "b": 5.662, "c": 10.529, "beta": 97.53}, "sites": [["C", "2a", 0.0147, 0, 0.3161], ["C", "2a", 0.0562, 0.1665, 0.412], ["C", "2a", 0.1056, 0.8017, 0.3097], ["C", "2a", 0.1279, 0.5445, 0.7734], ["C", "2a", 0.1841, 0.1398, 0.499], ["C", "2a", 0.2334, 0.7666, 0.3969], ["C", "2a", 0.2488, 0.0685, 0.0681], ["C", "2a", 0.2692, 0.9377, 0.4903], ["C", "2a", 0.3618, 0.1709, 0.1483], ["C", "2a", 0.4404, 0.824, 0.0915], ["H", "2a", 0.0142, 0.82, 0.5829], ["H", "2a", 0.1366, 0.1279, 0.0355], ["H", "2a", 0.2177, 0.2708, 0.5722], ["H", "2a", 0.2368, 0.7268, 0.975], ["H", "2a", 0.3018, 0.61, 0.3942], ["H", "2a", 0.3682, 0.3365, 0.1986], ["H", "2a", 0.4117, 0.5424, 0.7884], ["H", "2a", 0.4901, 0.171, 0.9146], ["O", "2a", 0.1187, 0.5605, 0.891], ["O", "2a", 0.2433, 0.5689, 0.7192], ["O", "2a", 0.4177, 0.0356, 0.6778], ["O", "2a", 0.4878, 0.7446, 0.567], ["N", "2a", 0.3008, 0.8527, 0.0336], ["N", "2a", 0.4004, 0.9033, 0.5846], ["N", "2a", 0.4798, 0.0152, 0.1613], ["Cl", "2a", 0.056, 0.5867, 0.1946]], "relaxed_in": "r²SCAN+rVV10", "starting_structure": "a measured one from the Crystallography Open Database"}, "ground_state": {"method": "r²SCAN+rVV10", "program": "dft", "energy_above_hull_meV_per_atom": 359, "magnetic_order": "none"}, "notes_on_the_results": {"notes": ["Without the coupling, neither edge is a threefold level that lies clear of the other bands, so no split-off energy is given.", "Spins at the valence edge: the band's two branches lie within 1 meV of each other. Near the zone-boundary point k = (0.5, 0, 0) they have no splitting that is linear in k, or one with a coefficient under 0.05 eV Å. The fit gives about 0.005, which is too small to be resolved here.", "Spins at the conduction edge: the band's two branches lie within 1 meV of each other. The edge lies 0.136 Å⁻¹ from the zone-boundary point k = (0.5, 0.5, 0), where time reversal makes them meet, and 12 meV lower than the band there. That is more than the splitting, so the edge has been moved by something else, and no linear coefficient describes it.", "The remaining notes are on the crystal's structure and ground state.", "Its volume ends 7% smaller than in the measured structure from which it began. The calculation leaves out thermal and zero-point expansion."]}, "run_times": {"this_property": ["r²SCAN single point, 2 runs (52 atoms): 6 s (24 k-points) and 13 s (80 k-points) on 16 vCPUs (AMD EPYC).", "r²SCAN single point with band energies, 3 runs (52 atoms, 24 k-points): from 15 s (bands at 50 k-points) to 40 s (bands at 62 k-points) on 16 vCPUs, summing to 82 s.", "r²SCAN+SOC single point with band energies (52 atoms, 24 k-points, with a search for the band edges over many further k-points): 84 s on 16 vCPUs (AMD EPYC).", "Together these used 49 vCPU-minutes."]}}